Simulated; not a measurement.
{"conductor": "NiSi (MnP type)", "space_group": "Pnma", "boundary": "(110) twin boundary", "disorientation_deg": 67, "guest": "Ru in place of Si", "series": ["The resistance that guests add to the (110) twin boundary of NiSi (MnP type)", "The resistance that Ru adds to conductors' grain boundaries"], "method": "Landauer transmission at zero bias between two semi-infinite perfect crystals, from plane-wave PAW DFT in our DFT code, in r²SCAN, PBEsol and LAK (the meta-GGA of Lebeda, Aschebrock and Kümmel), all on one structure. The junction's potential comes from a slab of 138 atoms, with about 15 Å or more of each crystal, k-points that span 38 Å or more, a Gaussian smearing of 0.1 eV and no search for lower electronic states. Each crystal's potential comes from a bulk run of its own. The plane waves fade out smoothly around 480 eV in r²SCAN, 360 eV in PBEsol and 570 eV in LAK. The conductance per area, G, is averaged over the electrons' energies at 300 K, with the atoms at rest, and is summed over 881 inequivalent k-points in r²SCAN, which the program refined. With G₁ and G₂ the perfect crystals' ballistic conductances, the specific resistance is 1/G − (1/G₁ + 1/G₂)/2, a formula that takes the arriving electrons' directions to be randomised. 1 fΩ m² is 10⁻¹⁵ Ω m². Those sizes and methods are of the cell with 2.94 guests per nm². The clean boundary has the same cutoffs, in its own repeat.", "structure_found_by": "The clean boundary is flat, ordered and at 0 K. 999 trials on interatomic potentials, ranked by the learned potential PET-MAD, proposed its forms, at the crystal's own composition. r²SCAN relaxed the best in a periodic bicrystal, whose boundaries are about 13 Å apart, and this is the lowest that ended soundly, or the simplest that ties with it. It was then set between two perfect crystals at r²SCAN's lattice, which were held at the offset of that bicrystal's grains, and r²SCAN relaxed the 18 Å between them again, in a slab with about 7 Å or more of each. At 1.47 guests per nm², a learned potential proposed the guest's sites, r²SCAN relaxed 5 of them, and the lowest sound one was taken. Each denser cell starts from that site in a smaller repeat, with no new search, so it needn't be the lowest form at its coverage, and whether it would form wasn't calculated. Every cell was relaxed as a bicrystal with guests at one of its two boundaries, whose grains could part and slide, and then between perfect crystals as the clean one was. The guests are an ordered array, and not a random one. The dilute guest had no moment over 0.1 μB, so no cell has spin.", "tests": "On 15 ordered grain boundaries in 11 conductors, 25 Å of each crystal in the slab changed the resistance by at most 0.5%. Relaxing a region about 10 Å thicker around each of those boundaries changed its resistance by at most 2%. As a second code, SIESTA with TBtrans repeated 200 of our smaller ordered boundaries in PBEsol, on the same structures and by the same formula. Of those, 95 had a guest, and 183 were drawn at random. It gave no result on 2 more. Our DFT code's whole resistance differed from SIESTA's by a median 1.3%, and by at most 20%. In seven null tests, in which the guest was the host's own atom in a shaken supercell, the resistance came within 1.5% of the clean boundary's, and our margin for a real change is twice that. Without the refined run, what the guests add in the main method moved by a median 0.2% of the clean boundary's resistance, and by at most 3%, in 51 cells of 19 cases. A null test at copper's coherent twin was then 3.6% off, so without that run the margin is 7% at a boundary that reflects under a tenth.", "lab_check": "We found no usable measurement of what a known amount of an impurity adds to a boundary's resistance. On elemental metals' clean boundaries this method missed its lab check, as in earlier studies, since real polycrystals resisted up to several times as much.", "the_dilute_site": {"about": "In r²SCAN, PBEsol and RPBE, on r²SCAN's structures, scaled to each method's lattice, at a fixed length and at 0 K. A negative energy favours the boundary over the guest's lowest such site in the bulk. In 20 tests, twice the area moved such an energy by about 0.04 eV on average (3 to 6% of the mean size), and by 0.2 eV at most. The lab check above isn't of these energies.", "sort": "in place of Si", "distance_from_the_boundary's_plane_A": 0.16, "segregation_energy_eV": {"r²SCAN": -1.2, "PBEsol": -1.15, "RPBE": -1.14}}, "by_coverage": [{"guests_per_nm2": 1.47, "guests'_spacing_along_their_rows_and_between_those_A": [8.3, 8.2], "doubts": ["Some of these results are doubtful; see the notes after them."], "results": {"r²SCAN": {"specific_resistance_fOhm_m2": 1.65, "conductance_per_fOhm_m2": 0.3033, "perfect_crystal's_ballistic_conductance_per_fOhm_m2": 0.606, "percent_of_channels_reflected": 49.9, "program's_estimate_of_the_k_sum's_error_in_the_conductance_percent": 0.8}, "PBEsol": {"specific_resistance_fOhm_m2": 1.62, "conductance_per_fOhm_m2": 0.3084, "perfect_crystal's_ballistic_conductance_per_fOhm_m2": 0.617, "percent_of_channels_reflected": 50.0, "program's_estimate_of_the_k_sum's_error_in_the_conductance_percent": 0.8}, "LAK": {"specific_resistance_fOhm_m2": 1.66, "conductance_per_fOhm_m2": 0.3006, "perfect_crystal's_ballistic_conductance_per_fOhm_m2": 0.599, "percent_of_channels_reflected": 49.8, "program's_estimate_of_the_k_sum's_error_in_the_conductance_percent": 0.8}}, "clean_boundary's_specific_resistance_fOhm_m2": {"r²SCAN": 1.17, "PBEsol": 1.15, "LAK": 1.19}, "added_resistance_fOhm_m2": {"r²SCAN": 0.48, "PBEsol": 0.47, "LAK": 0.47}, "added_as_percent_of_the_clean": {"r²SCAN": 41, "PBEsol": 41, "LAK": 40}, "agreement": "All 3 methods with a value have it raise the resistance, by 40% to 41%.", "in_r²SCAN": {"guest's_neighbours_within_1.25_times_its_shortest_bonds_A": {"Si": [2.3, 2.38, 2.44], "Ni": [2.51, 2.51, 2.54, 2.57, 2.62, 2.63, 2.73]}, "widening_over_the_clean_boundary_A": 0.0, "grains'_slide_from_the_start_A": 0.05, "largest_change_in_a_distance_under_3.5_A_from_the_start_A": 0.05, "guest's_Bader_charge_e": -0.55}, "notes_on_the_results": {"doubts": ["In r²SCAN and PBEsol and LAK this cell or the clean one lacks the second, refined self-consistent run, so their difference is less sure."]}}, {"guests_per_nm2": 2.94, "guests'_spacing_along_their_rows_and_between_those_A": [5.6, 6.1], "doubts": ["Some of these results are doubtful; see the notes after them."], "results": {"r²SCAN": {"specific_resistance_fOhm_m2": 1.79, "conductance_per_fOhm_m2": 0.2905, "perfect_crystal's_ballistic_conductance_per_fOhm_m2": 0.605, "percent_of_channels_reflected": 52.0, "program's_estimate_of_the_k_sum's_error_in_the_conductance_percent": 0.7}, "PBEsol": {"specific_resistance_fOhm_m2": 1.73, "conductance_per_fOhm_m2": 0.298, "perfect_crystal's_ballistic_conductance_per_fOhm_m2": 0.616, "percent_of_channels_reflected": 51.6, "program's_estimate_of_the_k_sum's_error_in_the_conductance_percent": 0.7}, "LAK": {"specific_resistance_fOhm_m2": 1.82, "conductance_per_fOhm_m2": 0.2864, "perfect_crystal's_ballistic_conductance_per_fOhm_m2": 0.599, "percent_of_channels_reflected": 52.2, "program's_estimate_of_the_k_sum's_error_in_the_conductance_percent": 0.8}}, "clean_boundary's_specific_resistance_fOhm_m2": {"r²SCAN": 1.17, "PBEsol": 1.15, "LAK": 1.19}, "added_resistance_fOhm_m2": {"r²SCAN": 0.62, "PBEsol": 0.58, "LAK": 0.64}, "added_as_percent_of_the_clean": {"r²SCAN": 53, "PBEsol": 51, "LAK": 54}, "agreement": "All 3 methods with a value have it raise the resistance, by 51% to 54%.", "in_r²SCAN": {"guest's_neighbours_within_1.25_times_its_shortest_bonds_A": {"Si": [2.31, 2.4, 2.45], "Ni": [2.55, 2.56, 2.59, 2.62, 2.62, 2.7, 2.72]}, "widening_over_the_clean_boundary_A": 0.02, "grains'_slide_from_the_start_A": 0.07, "largest_change_in_a_distance_under_3.5_A_from_the_start_A": 0.2, "guest's_Bader_charge_e": -0.49}, "notes_on_the_results": {"doubts": ["In r²SCAN and PBEsol and LAK this cell or the clean one lacks the second, refined self-consistent run, so their difference is less sure."]}}], "the_boundary": {"about": "In r²SCAN, for the clean boundary in the periodic bicrystal. A bond joins unlike atoms within 2.94 Å. An atom is disturbed if its neighbours lie, as a root mean square, over a tenth of the shortest bond from their places in either grain.", "lattice_constants_A": [5.111, 3.345, 5.569], "energy_J_m2": 0.647, "excess_volume_A3_per_A2": -0.05, "repeat's_area_A2": 34.0, "the_boundary's_plane_is": "a glide plane", "disturbed_atoms_per_nm2": 35.3, "net_bonds_missing_per_nm2": 0.0, "shortest_distances_A": {"bicrystal": {"Ni–Ni": 2.6, "Ni–Si": 2.25, "Si–Si": 2.5}, "bulk": {"Ni–Ni": 2.64, "Ni–Si": 2.26, "Si–Si": 2.65}}}, "structure_at_2.94_guests_per_nm2": {"guest's_place_among_the_atoms_between_counted_from_0": 24, "repeat_in_the_plane_A": [[5.5689, 0.0, 0.0], [0.0, 6.1081, 0.0]], "lower_crystal": {"fills_the_heights_below_A": 3.461, "vectors_A": [[5.5689, 0.0, 0.0], [0.0, 6.1081, 0.0], [0.0, -1.8314, 2.7987]], "atoms_A": [["Ni", 8.004, 5.073, 5.581], ["Ni", 5.219, 6.23, 8.337], ["Ni", 5.9, 8.368, 9.736], ["Ni", 8.684, 7.211, 6.98], ["Si", 4.632, 5.804, 6.06], ["Si", 7.416, 5.498, 7.858], ["Si", 9.272, 7.636, 9.257], ["Si", 6.487, 7.943, 7.459]]}, "atoms_between_A": [["Si", 3.702, 5.196, 3.664], ["Ni", 0.332, 5.922, 4.137], ["Ni", 3.119, 2.942, 4.177], ["Si", 0.924, 3.675, 4.664], ["Si", 1.847, 1.226, 5.048], ["Ni", 5.219, 1.966, 5.521], ["Ni", 2.435, 5.077, 5.592], ["Si", 4.635, 5.804, 6.058], ["Si", 3.712, 3.372, 6.466], ["Ni", 0.328, 4.093, 6.956], ["Ni", 3.121, 1.119, 6.963], ["Si", 0.93, 1.853, 7.433], ["Si", 1.82, 5.53, 7.849], ["Ni", 5.227, 0.15, 8.312], ["Ni", 2.439, 3.271, 8.378], ["Si", 4.644, 4.065, 8.935], ["Si", 3.722, 1.581, 9.197], ["Ni", 0.322, 2.321, 9.651], ["Ni", 3.094, 5.486, 9.693], ["Si", 0.848, 6.065, 10.323], ["Si", 1.936, 3.806, 10.655], ["Ni", 2.341, 1.564, 10.997], ["Ni", 5.294, 4.191, 11.298], ["Si", 4.553, 1.938, 11.543], ["Ru", 3.644, 5.906, 12.323], ["Ni", 0.561, 0.587, 12.534], ["Ni", 3.158, 3.418, 12.589], ["Si", 0.997, 2.776, 12.929], ["Si", 1.839, 5.126, 13.534], ["Ni", 5.254, 4.415, 13.898], ["Ni", 2.438, 1.359, 14.042], ["Si", 4.656, 0.598, 14.347], ["Si", 3.745, 3.013, 14.853], ["Ni", 0.355, 2.284, 15.272], ["Ni", 3.173, 5.283, 15.39], ["Si", 0.94, 4.531, 15.831], ["Si", 1.873, 0.885, 16.225], ["Ni", 5.25, 0.154, 16.676], ["Ni", 2.472, 3.139, 16.766], ["Si", 4.677, 2.399, 17.218], ["Si", 3.757, 4.847, 17.632], ["Ni", 0.373, 4.113, 18.107], ["Ni", 3.15, 0.993, 18.141], ["Si", 0.95, 0.259, 18.607], ["Si", 1.876, 2.698, 19.025], ["Ni", 5.252, 1.966, 19.495], ["Ni", 2.468, 4.959, 19.541], ["Si", 4.664, 4.224, 20.021], ["Si", 3.739, 0.558, 20.417], ["Ni", 0.367, 5.939, 20.897], ["Ni", 3.151, 2.81, 20.936], ["Si", 0.953, 2.083, 21.416]], "upper_crystal": {"fills_the_heights_above_A": 21.614, "vectors_A": [[-5.5689, 0.0, 0.0], [0.0, -6.1081, 0.0], [0.0, 1.8314, 2.7987]], "atoms_A": [["Ni", 3.146, 5.253, 15.338], ["Ni", 5.931, 4.096, 18.094], ["Ni", 5.25, 1.958, 19.493], ["Ni", 2.466, 3.115, 16.738], ["Si", 6.518, 4.521, 15.817], ["Si", 3.734, 4.828, 17.615], ["Si", 1.878, 2.69, 19.015], ["Si", 4.662, 2.383, 17.217]]}}, "run_times": ["r²SCAN relaxation between two leads, in our DFT code (92 atoms): 12 s on one H200.", "r²SCAN relaxation of a bicrystal and its third vector, in our DFT code (144 atoms): 115 s on 32 vCPUs (AMD EPYC).", "r²SCAN relaxation of a bicrystal and its third vector, in our DFT code (144 atoms): 18 s on one H200.", "r²SCAN relaxation between two leads, in our DFT code, 2 runs (92 to 184 atoms): 18 to 25 s each on one H100.", "r²SCAN transmission in our DFT code, 2 runs (138 to 276 atoms): 135 to 303 s each on one H100.", "PBEsol transmission in our DFT code, 2 runs (138 to 276 atoms): 139 to 258 s each on one H100.", "LAK transmission in our DFT code, 2 runs (138 to 276 atoms): 231 to 640 s each on one H100.", "r²SCAN transmission in our DFT code (138 atoms): 1,313 s on 32 vCPUs (AMD EPYC).", "PBEsol transmission in our DFT code (138 atoms): 1,944 s on 32 vCPUs (Intel Xeon).", "LAK transmission in our DFT code (138 atoms): 4,557 s on 32 vCPUs (Intel Xeon).", "r²SCAN relaxation of a bicrystal and its third vector, in our DFT code, 2 runs (72 atoms): 42 to 125 s each on 16 vCPUs (AMD EPYC)."]}